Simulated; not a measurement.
{"formula": "CaIrGe2Si", "space_group": "I4mm", "property": "Bader charges", "method": {"name": "r²SCAN, with Bader's analysis of the density", "program": "our DFT code", "known_error": "In our tests on over 100 crystals, our DFT code's and VASP's mean charges of an element differed by 0.01 e in the median, and by about 0.3 e at most, in perchlorates, where our DFT code's match a calculation with all the electrons."}, "notes": ["A Bader charge is not an oxidation state: in a salt it's usually smaller, and in an alloy it also counts how the atoms share the space.", "Our own script averages the atoms' charges, and gives any maximum of the density on a bond between two like atoms of a non-metal or metalloid to those atoms.", "Electrons between the atoms, as in an electride, count as an atom's unless the density has a maximum there.", "The values leave out spin–orbit coupling."], "structure": {"cell": {"a": 4.37, "c": 9.812}, "sites": [["Ca", "2a", 0, 0, 0], ["Ir", "2a", 0, 0, 0.3592], ["Ge", "4b", 0, 0.5, 0.2444], ["Si", "2a", 0, 0, 0.5915]], "relaxed_in": "r²SCAN", "starting_structure": "a calculated one from the Open Quantum Materials Database"}, "values": {"mean_charges_e": {"Ca": 1.43, "Ir": -1.62, "Ge": -0.01, "Si": 0.21}, "mean_basin_volumes_Å3": {"Ca": 13.6, "Ir": 25.9, "Ge": 18.4, "Si": 17.5}}, "ground_state": {"method": "r²SCAN", "program": "our DFT code", "energy_above_hull_meV_per_atom": 121, "magnetic_order": "none"}, "run_times": {"this_property": ["Our DFT code, r²SCAN single point with Bader charges (5 atoms, 972 k-points): 15 s on 4 vCPUs (AMD EPYC)."]}}